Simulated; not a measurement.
{"material": "amorphous Nb₂O₅", "defect": "Sb in place of Nb", "method": "These results are calculated by density functional theory, in the hybrid HSE06 unless a key names another functional. The film is modelled by 6 periodic cells, with no surface, which were chosen from 8 for a low energy and a wide gap. First the learned potential PET-MAD-S 1.6 quenched them from the melt at about 60 K/ps, with springs to keep hot anions from pairing. r²SCAN then aged each by keeping whichever of over 100 local disturbances lowered it, and r²SCAN+rVV10 relaxed it to zero stress. Plain r²SCAN then relaxed its atoms once more. Each site is a random Nb atom of a cell. The film only relaxes about the defect, and isn't melted or annealed with it, so an impurity that was there during growth may be bonded otherwise. Our plane-wave PAW DFT code relaxed each charge at fixed volume and spin, first in r²SCAN (500 eV) from distorted starts and from the neighbouring charges' structures, and then in HSE06 (450 eV) from the best of those, at Γ. Spin–orbit coupling and zero-point motion are left out. Charged cells have Kumagai and Oba's correction, and vertical levels that of Gake et al., both in our own code, with the film's dielectric constants from perturbation theory in r²SCAN, at Γ in one to three of its cells.", "known_error": "In our tests, mostly on vacancies, H and main-group guests in oxides and nitrides, a site's thermodynamic level in HSE06 moved by 0.05 eV in VASP at the same structures (root mean square), by 0.2 in a cell four times as large, and by 0.2 with 60% more starts, which moved a mean of six sites by 0.1. Most hardly moved, and a few by 1 eV or more. Those starts moved HSE06's vertical levels by 0.4 eV, and formation energies in both HSE06 and r²SCAN by 0.2, apart from two sites in Si₃N₄. Where we compared them, HSE06's gaps of such cells lay from about 1.5 eV under measured ones (SiO₂ and AlN) to about 1 over (Nb₂O₅), so whether a level near an edge is in a real film's gap isn't settled.", "check_against_measurements": "In HSE06, eleven vertical levels in amorphous oxides were 0.9 eV from measured absorption, photoemission and detrapping energies (root mean square), which misses our bar of 0.6, though an absorption also has the attraction that these leave out. The error in a change was 1.2 eV, against 2.1 for predicting none. HSE06's thermodynamic levels in two silicate glasses failed against redox potentials in melts: under 80% of pairs were in order, and changes were worse than predicting none. A melt compensates each charge and these cells don't, and the errors follow the defect's charge, by about 1 eV for each unit.", "warnings": ["Some of these results are doubtful; see the notes after them."], "definitions": "A level is the Fermi level at which two relaxed charges are equal in energy, whatever barrier lies between them. A vertical level keeps the atoms of its first charge, and has no attraction between electron and hole. Each method's edges are its own highest filled and lowest empty levels of the same cell with nothing added. They can be tail states, and they and the film's own traps can lie on the miscoordinated atoms that a fast quench leaves. U is the level at which a charge gains an electron less that at which it loses one. It is given only at sites where every carrier is on or beside the defect, and the spin on the Sb changes in both steps with no bond between anions made or broken, so its mean needn't be the difference of the mean levels. A carrier counts as spread if under about half of it lies in a sphere of 15 atoms' volume. So small a cell can't hold a shallow, hydrogen-like state. A state with no unpaired electron is spin-restricted. Each method has its own state of each charge, which is the lowest that it found, except that one with a spread carrier has to be 0.7 eV lower to count, and one with a carrier trapped elsewhere 0.5 eV. Charges that weren't tried can be lower, as the film itself can trap further carriers. A bond is any contact within 0.45 Å of the covalent radii's sum that no third atom bridges at over 80°. Formation energies have the Fermi level at the method's own valence edge, and exchange atoms with rhombohedral Sb and bcc Nb. They leave out what the glass itself gained, where undoing the defect shows a gain. If the Sb held all the change, its formal valence would be the charge plus 5. An atom's spin or share is that in its Voronoi cell.", "charges_tried": ["+1", "0", "−1", "−2"], "site": "6 of 6", "place_angstrom": [4.35, 5.59, 1.29], "bonds_of_the_Nb_that_was_there_in_r2scan": "O at 1.85, O at 1.90, O at 1.92, O at 1.96, O at 2.03 Å", "the_host_cells_atoms_by_number_of_bonds_in_r2scan": {"Nb": {"5": 9, "6": 20, "7": 1}, "O": {"2": 53, "3": 22}}, "structure_before_relaxing_made_from_the_r2scan_host": {"lattice_angstrom": [[11.808, 0.078, 0.172], [0.081, 12.061, 0.189], [0.17, 0.193, 11.564]], "positions_angstrom": {"Nb1": [1.4, 2.1, 8.36], "Nb2": [10.5, 6.53, 1.92], "Nb3": [9.65, 1.28, 10.69], "Nb4": [10.53, -0.18, 7.41], "Nb5": [2.66, 8.62, 11.53], "Nb6": [7.25, 11.59, 5.54], "Nb7": [3.78, 3.42, 11.04], "Nb8": [8.13, 6.07, 8.19], "Nb9": [0.38, 10.86, 0.09], "Nb10": [7.42, 11.78, 2.17], "Nb11": [10.66, 3.67, 7.76], "Nb12": [3.9, 12.07, 6.89], "Nb13": [3.47, 6.8, 9.14], "Nb14": [1.7, 10.19, 8.16], "Nb15": [0.68, 6.82, 7.58], "Nb16": [5.21, 10.24, 10.02], "Nb17": [7.76, 9.81, 8.14], "Nb18": [9.31, 5.23, 4.68], "Nb19": [3.85, 11.84, 0.8], "Nb20": [2.68, 10.87, 4.25], "Nb21": [6.18, 6.66, 3.49], "Nb22": [5.4, 8.5, 6.5], "Nb23": [10.26, 8.27, 10.38], "Nb24": [0.39, 8.08, 4.06], "Nb25": [10.78, 11.49, 3.69], "Nb26": [6.91, 3.83, 10.69], "Nb27": [8.99, 3.09, 1.9], "Nb28": [7.23, 8.33, 1.03], "Nb29": [9.76, 2.01, 5.07], "O30": [9.65, 0.31, 9.01], "O31": [8.76, 11.16, 7.08], "O32": [6.53, 8.37, 2.99], "O33": [4.56, 5.55, 3.13], "O34": [7.86, 4.0, 0.78], "O35": [9.3, 9.25, 8.92], "O36": [8.95, 4.15, 8.1], "O37": [3.13, 1.52, 7.48], "O38": [3.54, 11.09, 2.6], "O39": [8.52, 8.05, 11.17], "O40": [2.12, 8.45, 7.82], "O41": [8.92, 11.32, 3.78], "O42": [4.06, 8.52, 9.94], "O43": [11.63, 10.32, 7.73], "O44": [5.38, 2.93, 10.02], "O45": [1.07, 11.57, 3.88], "O46": [8.59, 12.14, 0.4], "O47": [10.52, 1.47, 3.41], "O48": [10.65, 0.1, 5.48], "O49": [1.2, 9.24, 1.0], "O50": [8.76, 3.35, 3.97], "O51": [7.39, 7.77, 7.79], "O52": [10.42, 3.85, 5.63], "O53": [1.55, 10.18, 10.07], "O54": [5.68, 9.51, 8.2], "O55": [1.85, -0.2, 0.31], "O56": [0.6, 7.28, 5.76], "O57": [7.88, 1.55, 2.22], "O58": [11.63, 7.89, 9.05], "O59": [11.06, 9.59, 4.28], "O60": [0.93, 3.16, 7.03], "O61": [9.0, 7.5, 2.02], "O62": [0.61, 0.41, 8.04], "O63": [2.15, 5.81, 8.1], "O64": [5.83, 7.07, 5.28], "O65": [11.31, 5.48, 7.65], "O66": [4.27, 9.58, 5.63], "O67": [11.33, 2.8, 9.3], "O68": [7.06, 9.7, 6.09], "O69": [6.43, 11.58, 3.91], "O70": [2.22, 11.02, 6.42], "O71": [6.16, 9.24, 11.4], "O72": [7.09, 10.8, 9.58], "O73": [10.04, 2.34, 0.6], "O74": [3.72, 12.33, 5.03], "O75": [10.76, 6.7, 0.09], "O76": [7.69, 5.64, 3.65], "O77": [3.58, 10.91, 8.48], "O78": [8.21, 2.59, 10.23], "O79": [10.92, 9.77, 11.18], "O80": [10.13, 4.73, 2.36], "O81": [9.44, 6.61, 9.2], "O82": [2.89, 4.44, 0.81], "O83": [3.63, 1.73, 0.57], "O84": [8.56, 5.84, 6.23], "O85": [6.29, 6.77, 12.87], "O86": [10.43, 6.61, 4.22], "O87": [5.85, 12.08, 6.72], "O88": [8.09, 1.23, 5.4], "O89": [7.86, 10.03, 1.57], "O90": [5.8, 11.97, 1.4], "O91": [12.19, 7.25, 2.57], "O92": [4.55, 7.18, 7.61], "O93": [3.89, 10.16, 11.7], "O94": [3.44, 7.24, 1.1], "O95": [5.35, 4.08, 0.52], "O96": [11.53, 12.59, 11.05], "O97": [1.99, 9.0, 4.07], "O98": [11.13, 11.21, 1.91], "O99": [4.16, 5.46, 10.14], "O100": [2.41, 2.93, 9.84], "O101": [6.97, 5.29, 9.54], "O102": [1.99, 7.28, 10.41], "O103": [4.86, 12.02, 10.57], "O104": [10.28, 1.85, 7.01], "Sb105": [4.35, 5.59, 1.29]}}, "gap_in_hse06_ev": 4.32, "gap_in_r2scan_ev": 3.23, "levels": [{"charges": "+1/0", "above_valence_edge_in_hse06_ev": 1.01, "below_conduction_edge_in_hse06_ev": 3.3, "above_valence_edge_in_r2scan_ev": 0.31, "notes_on_hse06": ["Here a carrier lies mainly on the film's atoms beyond the defect's first neighbours at charge +1, in a trap that the film has anyway or that the defect made."]}, {"charges": "0/−1", "above_valence_edge_in_hse06_ev": 3.83, "below_conduction_edge_in_hse06_ev": 0.49, "above_valence_edge_in_r2scan_ev": 3.02}, {"charges": "−1/−2", "above_valence_edge_in_hse06_ev": 2.68, "below_conduction_edge_in_hse06_ev": 1.63, "above_valence_edge_in_r2scan_ev": 2.02}, {"charges": "0/−2", "above_valence_edge_in_hse06_ev": 3.26, "below_conduction_edge_in_hse06_ev": 1.06, "above_valence_edge_in_r2scan_ev": 2.52}], "vertical_levels": [{"from_charge": "−1", "to_charge": "0", "above_valence_edge_in_hse06_ev": 2.0, "below_conduction_edge_in_hse06_ev": 2.32}, {"from_charge": "−1", "to_charge": "−2", "above_valence_edge_in_hse06_ev": 4.05, "below_conduction_edge_in_hse06_ev": 0.26}, {"from_charge": "−2", "to_charge": "−1", "above_valence_edge_in_hse06_ev": 1.29, "below_conduction_edge_in_hse06_ev": 3.03}], "u_by_charge_in_hse06_ev": {"−1": -1.14}, "states_in_hse06": [{"charge": "+1", "unpaired_electrons": 1, "carriers": "some trapped elsewhere in the film", "lowest_of_the_charges_tried_at_fermi_levels": "below 1.01 eV", "formation_energy_in_r2scan_ev": 4.65, "correction_included_in_hse06_ev": -0.01, "bonds_of_the_added_Sb": "O at 1.93, O at 1.96, O at 1.97, O at 1.97, O at 1.98, O at 2.05 Å", "atoms_with_most_spin": [{"atom": "O71", "spin": 0.82, "from_the_added_atom_angstrom": 3.9, "bonds": "Nb at 2.00, Nb at 2.13 Å"}], "other_minima": [{"uncorrected_energy_over_this_in_hse06_ev": 0.34, "unpaired_electrons": 1}, {"uncorrected_energy_over_this_in_hse06_ev": 0.89, "unpaired_electrons": 1, "carriers": "on or beside the defect"}], "unpaired_electrons_tried_in_either_method": [1], "starts": {"HSE06": 3, "r²SCAN": 10}, "largest_force_ev_per_angstrom": 0.022, "relaxed_positions_of_atoms_that_moved_over_0.15_angstrom": {"Nb7": [3.75, 3.2, 11.16], "Nb13": [3.47, 6.99, 9.12], "Nb16": [5.12, 10.4, 9.92], "Nb21": [5.99, 6.47, 3.63], "Nb28": [7.29, 8.17, 1.08], "O32": [6.31, 8.07, 2.93], "O33": [4.62, 5.53, 2.76], "O39": [8.53, 8.31, 11.17], "O41": [9.02, 11.31, 3.59], "O42": [3.96, 8.71, 9.87], "O46": [8.6, 11.99, 0.43], "O47": [10.69, 1.42, 3.49], "O50": [8.94, 3.34, 3.85], "O61": [8.84, 7.37, 2.0], "O64": [5.66, 6.94, 5.37], "O71": [6.19, 9.31, 11.23], "O75": [10.7, 6.87, 0.11], "O76": [7.56, 5.48, 3.7], "O78": [8.12, 2.43, 10.22], "O80": [10.17, 4.7, 2.03], "O82": [2.91, 4.45, 0.58], "O83": [3.59, 1.64, 0.78], "O85": [6.32, 6.83, 12.35], "O86": [10.27, 6.48, 4.13], "O89": [7.6, 9.93, 1.7], "O93": [4.04, 10.13, 11.75], "O99": [4.42, 5.97, 10.33], "O101": [6.93, 5.16, 9.43], "Sb105": [4.43, 5.7, 0.81]}}, {"charge": "0", "unpaired_electrons": 0, "lowest_of_the_charges_tried_at_fermi_levels": "above 1.01 eV and below 3.26 eV", "formation_energy_in_r2scan_ev": 4.96, "bonds_of_the_added_Sb": "O at 1.93, O at 1.96, O at 1.97, O at 1.97, O at 1.98, O at 2.06 Å", "unpaired_electrons_tried_in_either_method": [0], "starts": {"HSE06": 1, "r²SCAN": 9}, "largest_force_ev_per_angstrom": 0.031, "relaxed_positions_of_atoms_that_moved_over_0.15_angstrom": {"Nb7": [3.74, 3.2, 11.15], "Nb13": [3.51, 6.96, 9.14], "Nb19": [3.87, 11.73, 0.9], "Nb21": [6.03, 6.58, 3.45], "O32": [6.38, 8.26, 2.88], "O33": [4.58, 5.55, 2.83], "O41": [9.01, 11.34, 3.61], "O42": [3.96, 8.69, 9.88], "O80": [10.05, 4.76, 2.18], "O82": [2.9, 4.44, 0.6], "O83": [3.56, 1.62, 0.74], "O85": [6.33, 6.75, 12.64], "O95": [5.29, 3.96, 0.45], "O99": [4.46, 5.98, 10.38], "O101": [6.94, 5.17, 9.43], "Sb105": [4.42, 5.67, 0.88]}}, {"charge": "−1", "unpaired_electrons": 1, "carriers": "on or beside the defect", "formation_energy_in_r2scan_ev": 7.98, "correction_included_in_hse06_ev": 0.04, "bonds_of_the_added_Sb": "O at 1.94, O at 2.03, O at 2.04, O at 2.05, O at 2.11 Å", "atoms_with_most_spin": [{"atom": "Sb105", "spin": 0.36}, {"atom": "O94", "spin": 0.14, "from_the_added_atom_angstrom": 2.0, "bonds": "Nb at 1.83, Sb at 2.04 Å"}, {"atom": "O85", "spin": 0.11, "from_the_added_atom_angstrom": 2.1, "bonds": "Nb at 1.99, Sb at 2.11, Nb at 2.18 Å"}], "unpaired_electrons_tried_in_either_method": [1], "starts": {"HSE06": 2, "r²SCAN": 10}, "largest_force_ev_per_angstrom": 0.032, "relaxed_positions_of_atoms_that_moved_over_0.15_angstrom": {"Nb6": [7.21, 11.65, 5.71], "Nb16": [5.26, 10.1, 10.09], "O33": [4.64, 5.56, 2.99], "O41": [9.06, 11.39, 3.58], "O47": [10.67, 1.5, 3.47], "O69": [6.56, 11.6, 4.02], "O72": [7.16, 10.67, 9.63], "O85": [6.5, 6.77, 12.91], "O94": [3.31, 7.35, 1.34], "O95": [5.36, 3.96, 0.43], "O98": [11.29, 11.25, 1.91], "O99": [4.11, 5.28, 9.89], "O103": [5.0, 11.91, 10.62], "Sb105": [4.45, 5.69, 1.06]}}, {"charge": "−2", "unpaired_electrons": 0, "carriers": "on or beside the defect", "lowest_of_the_charges_tried_at_fermi_levels": "above 3.26 eV", "formation_energy_in_r2scan_ev": 10.0, "correction_included_in_hse06_ev": 0.12, "bonds_of_the_added_Sb": "O at 2.00, O at 2.04, O at 2.09, O at 2.26 Å", "unpaired_electrons_tried_in_either_method": [0, 2], "starts": {"HSE06": 1, "r²SCAN": 20}, "largest_force_ev_per_angstrom": 0.043, "relaxed_positions_of_atoms_that_moved_over_0.15_angstrom": {"Nb6": [7.21, 11.69, 5.75], "Nb16": [5.29, 9.99, 10.15], "Nb19": [3.95, 11.73, 0.79], "Nb26": [6.84, 3.68, 10.55], "Nb28": [7.34, 8.31, 1.19], "O32": [6.26, 8.42, 2.96], "O33": [4.65, 5.67, 2.88], "O34": [7.86, 3.96, 0.63], "O35": [9.37, 9.17, 8.79], "O39": [8.59, 8.26, 11.22], "O41": [9.1, 11.45, 3.59], "O42": [4.09, 8.35, 10.01], "O44": [5.37, 2.79, 9.81], "O47": [10.76, 1.51, 3.52], "O49": [1.06, 9.19, 0.86], "O50": [8.9, 3.37, 3.91], "O61": [9.11, 7.7, 2.14], "O69": [6.59, 11.64, 4.05], "O71": [6.17, 9.06, 11.51], "O72": [7.2, 10.58, 9.69], "O75": [10.8, 6.88, 0.14], "O76": [7.66, 5.61, 3.82], "O78": [8.2, 2.42, 10.21], "O79": [10.89, 9.91, 11.08], "O80": [10.09, 4.81, 2.17], "O81": [9.38, 6.59, 9.34], "O82": [2.98, 4.33, 0.64], "O83": [3.66, 1.57, 0.45], "O85": [6.93, 6.73, 13.06], "O87": [5.81, 12.19, 6.84], "O89": [7.8, 10.08, 1.75], "O94": [3.08, 7.3, 1.31], "O95": [5.39, 3.78, 0.37], "O98": [11.3, 11.28, 1.91], "O99": [4.08, 5.2, 9.8], "O102": [2.04, 7.13, 10.39], "O103": [5.04, 11.81, 10.65], "Sb105": [4.42, 5.75, 0.89]}}], "notes_on_the_results": {"warnings": ["A later check found that this learned potential's quench tends to leave Nb₂O₅ too open. We haven't tested how that affects the defects."]}}